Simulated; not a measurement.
{"formula": "InGa3Sn3", "space_group": "R-3", "property": "electric field gradients and quadrupole couplings", "method": {"name": "r²SCAN", "program": "dft", "known_error": "In our tests on 74 crystals, 83 quadrupole couplings of various elements lay typically 10% from the measured ones, and within 25% four times in five, though small ones can be far off."}, "notes": ["The gradients are for atoms at rest. Vzz is the tensor's principal value of largest size. A coupling is the size of eQVzz/h, for the isotope's tabulated quadrupole moment Q (Stone, IAEA, INDC(NDS)-0833, 2021).", "Spin–orbit coupling is left out, which can move the gradients at and beside In and Sn. In our tests it moved some heavy elements' by next to nothing, and Bi's in Bi₂Se₃ by over half.", "The remaining notes are on the crystal's structure and ground state.", "r²SCAN puts grey tin, the reference for Sn, about 0.1 eV per atom too far below white tin, the metal (against the real difference in Mehl et al., arXiv:2010.07168). So a metal's formation energy can be about 0.1 eV too high for each Sn atom, as our fit to measured intermetallics also finds, with a wide scatter. That changes its energy above the hull only where elemental Sn is a competing phase."], "caution": "Some of these results are doubtful; see the notes after them.", "structure": {"cell": {"a": 6.276, "c": 29.594}, "sites": [["In", "6c", 0, 0, 0.1678], ["Ga", "18f", 0.0057, 0.2483, 0.5544], ["Sn", "18f", 0.0043, 0.4152, 0.3782]], "relaxed_in": "r²SCAN", "starting_structure": "a calculated one from the Alexandria database"}, "values": {"sites": {"In": {"Vzz_1e21_V_per_m2": 2.87, "asymmetry": 0.0, "isotope": "115In", "quadrupole_coupling_size_MHz": 53.5, "highest_NQR_line_MHz": 8.92}, "Ga": {"Vzz_1e21_V_per_m2": 3.72, "asymmetry": 0.99, "isotope": "69Ga", "quadrupole_coupling_size_MHz": 15.4, "highest_NQR_line_MHz": 8.87}, "Sn": {"Vzz_1e21_V_per_m2": 2.33, "asymmetry": 0.8}}}, "ground_state": {"method": "r²SCAN", "program": "dft", "energy_above_hull_meV_per_atom": 136, "magnetic_order": "none"}, "notes_on_the_results": {"notes": ["By Löwdin's projections, Ga's p orbital along the axis of Vzz holds 0.61 electrons, and the two across it 0.68 each on average. These counts move charge from anions to cations, so they compare only between sites with like neighbours, and to about 0.03 electron. In our tests an imbalance of under 0.2 electron followed the gradient poorly.", "At In and Sn, a coarser mesh of k-points may change the gradient by up to a quarter, or by 0.04 × 10²¹ V/m² where it is small.", "Where the asymmetry is near 1, Vzz's sign and axis say little."]}, "run_times": {"this_property": ["r²SCAN single point with electric field gradients, 2 runs (14 atoms): 12 s (256 k-points) and 27 s (648 k-points) on 16 vCPUs (Intel Xeon).", "r²SCAN single point (14 atoms, 256 k-points): 25 s on 16 vCPUs (Intel Xeon).", "Together these used 17 vCPU-minutes."]}}